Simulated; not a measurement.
{"formula": "K3PtF7", "space_group": "P4/mbm", "property": "effective masses", "method": {"name": "r²SCAN without spin–orbit coupling or phonons, as the bare bands' conductivity masses, averaged over each edge's carriers at 300 K", "program": "The DFT code and BoltzTraP2 26.3.1"}, "notes": ["A carrier's mass is the harmonic mean over directions.", "The distance to the next band is the least at one k-point, among the states within 0.1 eV of the edge.", "Spin–orbit coupling on its heavy atoms can change the masses markedly.", "Values are capped at 50 mₑ. A heavier mass is only rough, and the interpolation's noise can make it far too light.", "The remaining notes are on the crystal's structure and ground state.", "In our tests on compounds of Rh, Ir, Pd, Pt or Au with oxygen or a halogen, the gap in r²SCAN was typically 30 to 50% narrower than HSE06's, which may itself be too wide.", "With spin–orbit coupling a gap in r²SCAN is usually too narrow, so it needn't be nearer the real one than the gap without."], "caution": "Some of these results are doubtful; see the notes after them.", "structure": {"cell": {"a": 7.841, "c": 5.754}, "sites": [["K", "2a", 0, 0, 0], ["K", "4h", 0.1866, 0.6866, 0.5], ["Pt", "2d", 0, 0.5, 0], ["F", "2b", 0, 0, 0.5], ["F", "4g", 0.1749, 0.6749, 0], ["F", "8k", 0.3824, 0.8824, 0.2493]], "relaxed_in": "r²SCAN", "starting_structure": "a calculated one from the Alexandria database"}, "values": {"electron_mass_mₑ": 6.3, "electron_masses_by_direction_mₑ": {"in the ab plane": "over 50", "along c": 2.1}, "electron_density_of_states_mass_mₑ": 17, "effective_density_of_conduction_states_at_300_K_per_cm3": 1.8e+21, "conduction_bottom_at": "A", "distance_to_the_next_conduction_band_eV": 0.0, "hole_mass_mₑ": 14, "hole_masses_by_direction_mₑ": {"in the ab plane": 12, "along c": 22}, "hole_density_of_states_mass_mₑ": 21, "effective_density_of_valence_states_at_300_K_per_cm3": 2.3e+21, "valence_top_at": "M", "distance_to_the_next_valence_band_eV": 0.0}, "ground_state": {"method": "r²SCAN", "program": "dft", "energy_above_hull_meV_per_atom": 22, "magnetic_order": "none"}, "notes_on_the_results": {"notes": ["Electrons, whose edge lies at A: 200 mₑ in the ab plane and 2.15 along c, with a harmonic mean of 6.32. Their density-of-states mass, with all bands and valleys, is 17.5 mₑ. Two bands meet at the edge, to within 5 meV.", "Two bands meet at the valence top, to within 5 meV.", "With spin–orbit coupling the valence top is at Z, so the holes' masses may differ from these."], "on_the_method": {"known_error": "We have no test on bands as narrow as its electrons' and holes', whose masses depend strongly on the functional, and whose real carriers often hop as small polarons."}}, "run_times": {"this_property": ["r²SCAN single point with band energies, 2 runs (22 atoms, 24 k-points): 19 s (bands at 2 k-points) and 29 s (bands at 26 k-points) on 4 vCPUs (Intel Xeon).", "r²SCAN single point with band energies, 4 runs (22 atoms, 24 k-points): from 8 s (bands at 88 k-points) to 36 s (bands at 320 k-points) on 16 vCPUs, summing to 76 s.", "BoltzTraP2, band interpolation and Boltzmann transport (22 atoms, 16 bands, 216 irreducible k-points): 7 s on 4 vCPUs (AMD EPYC).", "Together these used 24 vCPU-minutes."]}}